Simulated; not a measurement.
{"what": "Modifying a surface, as before an etch: added O, on bare Al(111)", "coverage": "9 O atoms in the cell, which is 10.9 per nm², or 3/4 for each (1×1) cell of the unreconstructed face", "series": "The coverage changes, through 1, 3, 4, 6, 9, 12, 18 and 24 in the cell.", "method": "Plane-wave PAW DFT in our DFT code, with a smooth cutoff centred on 570 eV, a shifted 4×4 mesh, a dipole correction, and Gaussian smearing of 0.2 eV, extrapolated to zero. Slabs and gases were relaxed in r²SCAN+rVV10. RPBE and rev-vdW-DF2 are single points on the r²SCAN+rVV10 structures and lattice, and of those only rev-vdW-DF2 has dispersion. The cell keeps the untreated lattice, so a modified layer can be strained. Energies have no zero-point, thermal or spin–orbit terms, and none is a barrier. Each slab's energy had a search for lower electronic states, spin-polarised ones included. Each gas is the lowest of a few shapes, in each functional's own lowest spin, which needn't be the measured ground state.", "starting_surface": "Al₆₀, over 82.7 Å². The slab was cut from the bulk crystal, with 5 atomic layers. The lowest 2 are held at the bulk's places.", "search": "Basin hopping with short anneals, on the learned potentials PET-MAD-XS and PET-MAD-S (1.6), which have no spin, tried 10,439 structures, with the added atoms on the surface, in its bonds and beneath it. The lowest structures with other added elements were also tried here, first on a learned potential. The surface's own atoms could move, but none was added or lost. A structure didn't count if a molecule had come off, if two like added atoms had bonded, if one lay among the held atoms, or if it stood over 6 Å above the starting top. DFT calculated 16 of them and relaxed 2, with PET-MAD-S choosing the optimiser's steps. DFT ranked them without spin, apart from the few that had a search for lower states. The lowest in this cell needn't be the real surface's form, nor one that it can reach.", "known_errors": "This kind's check against measurements passed for structures, and missed for energies and levels. In r²SCAN+rVV10, 25 bond lengths of adatoms on metals, Si and Ge were off by a mean 1.3% (0.03 Å), and the commonest site was right in all 30 layers, though for I on Ni(100) the lowest structure was a rebuilt one, and not the measured overlayer. It overbound H, O, Cl and I on metals by a mean 12% of the bond to the free atom (0.41 eV in 14 cases, against a mark of 8%), and by 28% in the four with a halogen. On those 14, rev-vdW-DF2 erred by 12% and RPBE by 5%. They take the lowest calculated coverage, which can be below the measured one. In r²SCAN+rVV10, eight changes of a work function, ionisation energy or electron affinity were off by a mean 38% (0.51 eV, against a mark of 25%), and 11 of 12 measured signs were right. The largest error was 87% (2.6 eV), for O on diamond, where the search found a rebuilt layer that the real surface needn't have. Against nine measured enthalpies of reactions among main-group gases, the bare electronic energies were off by a mean 2% (0.16 eV) in r²SCAN+rVV10, 8% in RPBE, 5% in rev-vdW-DF2 and 2% in HSE06. Against four of tungsten's fluorides, which also lack spin–orbit coupling, r²SCAN+rVV10 overbound by a mean 7% (0.9 eV). Removal energies haven't been checked against measurements, and aren't etch rates. They can jump by several eV between coverages, with how well the hole heals. Of about 1,600 whose remaining atoms another calculation also reached, a fifth were over 10% lower with the rest in its lowest known form. RPBE's removal energies can be far below the others'. In one test each on Si, TiN and HfO₂, relaxing the slabs in RPBE at its own volume raised them by 1, 5 and 19% (up to 0.65 eV), which closed under a fifth of that difference. A second search, twice as hard and from another seed, ended over 0.05 eV a cell above or below the first in 3 of 78 plain overlayers, and in 33 of 76 rebuilt layers. Those 33 differed by a median 3% of the mean reaction energy (0.04 eV), and four by over 10%. On the same structures and one k-point, VASP differed from our DFT code by a mean 0.7% in both 173 reaction energies (0.01 eV) and 100 removal energies (0.03 eV).", "lowest_structure_in_r²SCAN+rVV10": "The added atoms lie on the surface, and break none of its back bonds.", "reaction_energies_eV (negative is downhill)": [{"reaction": "1/2 O₂(g) → O(surface)", "mean_from_the_starting_surface": {"r²SCAN+rVV10": -4.99, "RPBE": -4.18, "rev-vdW-DF2": -4.76}, "methods_on_its_sign": "they agree", "mean_from_6_to_9_in_the_cell": {"r²SCAN+rVV10": -5.19, "RPBE": -4.32, "rev-vdW-DF2": -4.93}}, {"reaction": "O(g) → O(surface)", "mean_from_the_starting_surface": {"r²SCAN+rVV10": -7.82, "RPBE": -7.08, "rev-vdW-DF2": -7.84}, "methods_on_its_sign": "they agree"}, {"reaction": "H₂O(g) → O(surface) + H₂(g)", "mean_from_the_starting_surface": {"r²SCAN+rVV10": -2.5, "RPBE": -1.82, "rev-vdW-DF2": -2.34}, "methods_on_its_sign": "they agree"}], "taking_off_an_atom": {"about": "The energy to take one atom of the surface into the gas, alone or with ligands from within 5 Å. PET-MAD-S ranked up to 12 unlike atoms that have enough within that reach, mostly with only their own and the nearest others, and DFT relaxed what the easiest of those left behind. That had no further search, so each value is an upper bound on its reaction's energy in this cell. A lone atom was taken from a modified site. Bonds and moves are net changes, since a like atom can drop into the hole. Only these products were tried.", "from_this_surface": [{"leaves_as": "Al(g)", "its_unpaired_electrons_in_r²SCAN+rVV10": 1, "energy_eV": {"r²SCAN+rVV10": 5.65, "RPBE": 4.66, "rev-vdW-DF2": 4.92}, "methods_on_the_sign": "they agree", "bonds_cut": {"Al–Al": 9, "Al–O": 2}, "atoms_tried": 3, "largest_move_of_the_rest_Å": 0.4}, {"leaves_as": "AlO(g)", "its_unpaired_electrons_in_r²SCAN+rVV10": 1, "energy_eV": {"r²SCAN+rVV10": 7.21, "RPBE": 5.66, "rev-vdW-DF2": 6.19}, "methods_on_the_sign": "they agree", "bonds_cut": {"Al–Al": 9, "Al–O": 3}, "its_ligands": "It had none of its 1 ligand, and took 1 from other atoms.", "atoms_tried": 4, "largest_move_of_the_rest_Å": 0.19}], "from_the_starting_surface": [{"leaves_as": "Al(g)", "its_unpaired_electrons_in_r²SCAN+rVV10": 1, "energy_eV": {"r²SCAN+rVV10": 4.39, "RPBE": 3.73, "rev-vdW-DF2": 3.83}, "methods_on_the_sign": "they agree", "bonds_cut": {"Al–Al": 9}, "atoms_tried": 1, "largest_move_of_the_rest_Å": 0.04}]}, "the_modified_layer": {"about": "All in r²SCAN+rVV10, as means over each group. For the surface's own atoms, two numbers are the values before and after the modification. Bonds are judged by distance. A back bond joins two of the starting surface's atoms, other than H and terminal groups, and counts as broken once it's 25% longer or another atom has gone into it. ICOHP (more negative for a stronger covalent bond, and not a bond energy) and the bond order ICOBI come from our DFT code's own, still provisional projection, and compare only between bonds of the same elements. Bader's charges are left out where their basins are in doubt. Löwdin's depend on the projection, and show only trends.", "added_atoms": [{"atoms": "9 O, bonded to 3 Al, in an fcc hollow", "height_over_those_Å": 0.72, "Bader_charge_e": -1.79, "Löwdin_charge_e": -0.81, "O–Al": {"length_Å": 1.799, "ICOHP_eV": -5.41, "ICOBI": 0.5}}], "lowest_and_highest_added_atom_over_the_starting_top_Å": [0.74, 0.77], "mean_distance_to_the_nearest_like_added_atom_Å": {"O": 2.77}, "the_surface's_atoms": [{"atoms": "6 Al, bonded to 2 O of the added atoms", "rise_Å": -0.02, "Bader_charge_e": [0.01, 1.38], "change_of_Löwdin_charge_e": 0.65, "back_bonds_an_atom": {"before": 9.0, "kept": 9.0}, "kept_back_bonds": {"to": "Al", "length_Å": [2.833, 2.826], "ICOHP_eV": [-1.97, -1.52], "ICOBI": [0.305, 0.191]}}, {"atoms": "5 Al, bonded to 3 O of the added atoms", "rise_Å": 0.09, "Bader_charge_e": [0.01, 2.1], "change_of_Löwdin_charge_e": 0.98, "back_bonds_an_atom": {"before": 9.0, "kept": 9.0}, "kept_back_bonds": {"to": "Al", "length_Å": [2.833, 2.883], "ICOHP_eV": [-1.97, -1.05], "ICOBI": [0.305, 0.113]}}], "broken_back_bonds_in_the_cell": 0}, "levels_eV": {"work_function_before_and_after": {"r²SCAN+rVV10": [4.19, 4.54], "RPBE": [4.02, 4.32], "rev-vdW-DF2": [4.24, 4.65]}, "its_change": {"r²SCAN+rVV10": 0.35, "RPBE": 0.3, "rev-vdW-DF2": 0.41}}, "other_structures": {"others_that_r²SCAN+rVV10_relaxed_to_within_0.01_to_0.2_eV_a_cell": 0, "some_with_other_sites_or_bonds (which needn't be the next lowest)": [{"r²SCAN+rVV10_energy_above_this_one_eV_a_cell": 1.07, "added_atoms": "8 O bonded to 3 Al; 1 O bonded to 3 Al, with at least one of those over 0.6 Å above it. Broken bonds of the surface's own: 17."}]}, "structure": {"about": "Relaxed in r²SCAN+rVV10, in Cartesian Å, and without its 36 deepest atoms.", "cell": [[9.77, 0.0, 0.0], [-4.885, 8.461, 0.0], [0.0, 0.0, 29.0]], "added": ["O 4.84 5.58 12.06", "O 7.30 4.16 12.06", "O -0.04 5.67 12.06", "O -4.84 8.44 12.06", "O -2.44 7.05 12.06", "O 0.05 2.81 12.06", "O 2.41 7.09 12.05", "O 2.44 4.21 12.04", "O 7.31 1.40 12.04"], "others": ["Al 6.50 5.61 11.40", "Al -0.82 4.22 11.38", "Al 4.07 7.04 11.38", "Al -0.80 1.40 11.38", "Al 1.61 5.64 11.38", "Al -0.81 7.13 11.28", "Al 1.69 0.04 11.28", "Al 4.08 4.13 11.27", "Al 6.42 2.77 11.27", "Al 1.69 2.75 11.27", "Al 6.42 0.02 11.27", "Al 4.06 1.40 11.12", "Al 5.69 7.03 8.95", "Al -1.64 5.62 8.95", "Al 3.24 5.64 8.95", "Al 8.15 2.81 8.95", "Al 0.80 4.23 8.94", "Al 3.26 8.45 8.94", "Al 0.81 1.40 8.93", "Al 0.81 7.05 8.93", "Al 5.69 4.22 8.93", "Al -1.64 8.44 8.89", "Al 5.71 1.40 8.88", "Al 3.24 2.83 8.88"]}, "run_times": ["r²SCAN+rVV10 relaxation of the starting surface in our DFT code, with other functionals' single points (60 atoms): 284 s on 16 vCPUs (AMD EPYC).", "r²SCAN+rVV10 relaxations of a gas in our DFT code, with other functionals' single points, 6 runs (1 to 3 atoms): 29 to 1,029 s each on 8 vCPUs (AMD EPYC).", "relaxations with the treatment undone, on the learned potential PET-MAD-S (1.6): 28 s on 32 vCPUs (AMD EPYC).", "r²SCAN+rVV10 relaxations of the surfaces that products leave behind, in our DFT code, with other functionals' single points, 2 runs (59 to 68 atoms): 225 to 789 s each on 32 vCPUs (AMD EPYC, Intel Xeon).", "basin hopping on the learned potentials PET-MAD-XS and PET-MAD-S (1.6), 2 runs (69 atoms): 741 to 1,277 s each on 16 vCPUs (AMD EPYC, Intel Xeon).", "r²SCAN+rVV10 relaxations of a coverage's candidates in our DFT code, with other functionals' single points (69 atoms): 734 s on 32 vCPUs (AMD EPYC).", "relaxations with a learned potential, and not DFT (69 atoms): 1 s on one shared H100."]}